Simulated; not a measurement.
{"formula": "CrSnSe3", "space_group": "R-3", "property": "magnetocrystalline anisotropy and orbital moments", "method": {"name": "r²SCAN with spin–orbit coupling, in the projected form, by second variation, summed by tetrahedra", "program": "dft", "known_error": "On 20 ferromagnetic metals in our tests, given their measured structures and orders, it had the measured easy direction for 16 and the anisotropy constant within a factor of two for 10, but another order can reverse its sign. r²SCAN has no unique form for spins that can tilt. On 60 random magnets with small cells, in the DFT code but with smearing, older PAW data and coarser k-meshes, the spin–orbit part in its multicollinear form, which we trust less, differed from the projected form's by a median of 21%, and had the other sign for 6. In the projected form, second variation came within 10% of self-consistent runs for 56 of the 58 of those that had both."}, "notes": ["The anisotropy is for 0 K, and includes the dipolar energy. We haven't tested the orbital moments against measurements.", "The remaining notes are on the crystal's structure and ground state.", "Without a U, r²SCAN can turn an insulating sulfide or selenide with moments into a metal, as r²SCAN did GaV₄S₈ in our tests, though most such metals had no gap in HSE06 either.", "r²SCAN can give a metal moments that are too large, or that the real one lacks, and can choose the wrong order."], "values": {"anisotropy_constant_MJ_per_m3": -0.13, "anisotropy_energy_meV_per_magnetic_atom": -0.097, "easy_plane_at_right_angles_to": "c", "direction_is_clear_of_the_k_point_error": true, "field_that_turns_it_out_of_the_plane_T": 1.4, "spin_magnetisation_T": 0.24, "orbital_moments_μB": {"spins along c": {"Cr": -0.005, "Se": 0.007}, "spins along a": {"Cr": -0.006, "Se": 0.006}}}, "structure": {"cell": {"a": 6.661, "c": 18.547}, "sites": [["Cr", "6c", 0, 0, 0.1591], ["Sn", "6c", 0, 0, 0.3623], ["Se", "18f", 0.0177, 0.386, 0.4232]], "relaxed_in": "r²SCAN", "starting_structure": "a calculated one from the Alexandria database"}, "ground_state": {"method": "r²SCAN", "program": "dft", "energy_above_hull_meV_per_atom": 87, "magnetic_order": "ferromagnetic"}, "notes_on_the_results": {"notes": ["Spin–orbit coupling is added to the collinear state by second variation. In r²SCAN the spin moments within atomic spheres are Cr 2.78, Sn −0.06, Se −0.14 μB.", "The spins lie in the plane at right angles to c. Along c they cost 0.097 meV per magnetic atom more, so K = −0.131 MJ/m³, to within about 0.007 from the k-points and how they are summed.", "In meV per magnetic atom, the energy along a less that along c is made of −0.092 from spin–orbit coupling in second variation with smearing, +0.010 from removing the smearing and −0.015 from the dipolar fields between the atoms (without a sample's shape). Half the change in each element's spin–orbit energy is Cr +0.000, Sn −0.063, Se −0.030. That splits what two elements cause together equally between them, and would add up to the first part if second order were exact.", "Orbital moments are means over a site's atoms, projected on orthogonalised (Löwdin) atomic orbitals, in second variation, and positive where parallel to the atom's spin.", "As a magnet it has no easy axis, and so no magnetic hardness.", "The dipolar part is summed over the spin density of the run without spin–orbit coupling. It leaves out each atom's field on itself, taking an atom to be all the points that lie nearest to it.", "In its projected form, r²SCAN sees the spin density only along the direction that is being tested, so a tilt of the spins away from that direction has no exchange field.", "The finest k-mesh has 1,568 points. The directions' energies are summed on it by tetrahedra, which have no smearing but converge more slowly with the k-mesh. The density, the spin and orbital moments and the elements' shares have a Gaussian smearing of 0.1 eV. The PAW data and the cutoff, of 528 eV, are the defaults of the DFT code."]}, "run_times": {"this_property": ["r²SCAN single point (10 atoms, 196 k-points, spin-polarised): 35 s on 4 vCPUs (Intel Xeon).", "NumPy and SciPy, dipolar sum over the spin density: 11 s on 4 vCPUs (Intel Xeon).", "r²SCAN single point with force-theorem magnetic anisotropy, continued from the converged state (10 atoms, 196 k-points, 1,568-point k-mesh for the non-self-consistent bands, spin-polarised): 5.9 min on 4 vCPUs (Intel Xeon).", "Together these used 27 vCPU-minutes."]}}